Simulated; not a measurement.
{"formula": "InVO4", "space_group": "P2/c", "property": "point defect", "of": {"defect": "Mo on V's site"}, "method": {"name": "HSE06 supercell at one k-point, with the atoms held where r²SCAN left them after a search in PBEsol, and corrected for its size", "program": "VASP 6.6.1, with our DFT code for the band gap and the permittivities, and pydefect 0.10.1 for the correction", "known_error": "Twenty donors' levels were 0.13 eV from measured ones on average, but the eight deeper than 0.1 eV were 0.3 off and the worst 1.2."}, "notes": ["Charges from +1 to −1 were calculated, in a supercell of 96 atoms whose images lie 11.0 Å apart. There, at one mean-value k-point, away from Γ, VASP relaxed ten defect structures with PBEsol, and then, with r²SCAN, the best at each charge that the defect held. A relaxation stops, often at its first step in the second functional, once it is predicted to gain under 4 meV more in the first or 8 meV in the second, and that gain is counted. One that runs out of steps may have up to 50 meV left. The size correction (after Kumagai and Oba) uses a static permittivity of 19 to 47 by axis.", "Only the nearest neighbours are listed, so longer bonds may be left out.", "In such a compound of V, HSE06's gap may be too wide as well as too narrow, and the levels' depths err with it.", "The remaining notes are on the crystal's structure and ground state.", "A real form can lie above another if it is made at high pressure or temperature. DFT can also misrank two forms, as r²SCAN puts rutile above anatase, and hcp Co above bcc.", "The gap in r²SCAN is typically 20 to 30% too narrow, by our tests."], "caution": "Some of these results are doubtful; see the notes after them.", "structure": {"cell": {"a": 4.737, "b": 5.632, "c": 4.942, "beta": 92.15}, "sites": [["In", "2e", 0, 0.2005, 0.25], ["V", "2f", 0.5, 0.6809, 0.25], ["O", "4g", 0.2515, 0.1235, 0.611], ["O", "4g", 0.2897, 0.4032, 0.0441]], "relaxed_in": "r²SCAN", "starting_structure": "a calculated one from the Materials Project"}, "values": {"host_band_gap_eV": 3.04, "stable_charges": [1, 0], "further_charges_may_be_stable": true, "transition_levels": [{"charges": "+1/0", "above_valence_band_eV": 2.3, "below_conduction_band_eV": 0.74}]}, "ground_state": {"method": "r²SCAN", "program": "our DFT code", "energy_above_hull_meV_per_atom": 57, "magnetic_order": "none"}, "notes_on_the_results": {"notes": ["VASP then ran HSE06 on two of the defect's structures and on the perfect cell, with the atoms held. Those are the states that were stable in r²SCAN or might become so, with any other spin that lay lowest in PBEsol but that neither of the two could hold, and the hybrid hasn't tested any other charge. The valence-band top is the perfect cell's highest level, moved by r²SCAN's step from its k-point to the true top, and the gap of 3.0 eV is HSE06's by our DFT code.", "As the Fermi level rises through the gap, the defect's charge goes from +1 to 0. (+1/0) lies 2.30 eV above the valence-band top and 0.74 eV below the conduction-band bottom. No negative state was found to be stable in the gap (but no starting structure put a second electron into the first one's distortion).", "Counting from the valence-band top, the study from r²SCAN's energies, in the same gap, has (+1/0) at 2.71 eV. That study's energy at a charge of 0 isn't plain r²SCAN's, whose self-interaction tends to spread a carrier. The trapped electron's energy is taken from its orbital, as calculated in the same structure without that carrier.", "At a charge of +1, it has 6 O at 1.80 to 2.08 Å, where V had 6 O at 1.73 to 2.10 Å. At a charge of 0, with one unpaired electron and 80% of the atoms' spin on one V, it has 6 O at 1.81 to 2.09 Å, where V had 6 O at 1.73 to 2.10 Å.", "At a charge of 0, HSE06 leaves a force of 1.5 eV/Å, net of any in the perfect cell, on an atom, so that state might gain up to some tenths of an eV by relaxing. With self-interaction taken out, the study in r²SCAN traps an electron 0.33 eV from the conduction-band bottom, at a charge of 0. Methods can differ by half an eV or more on such a carrier, even on one structure.", "Where Mo has a partly filled d or f shell, its levels are less sure, since its structures and spins come from semilocal functionals, and a hybrid too can misplace such a shell. At a charge of −1 the extra electrons spread widely from each of the search's usual starting structures that settled in PBEsol, whose conduction band lies too low. So four distorted starting structures were relaxed again at a k-point where that band lies 0.07 eV higher. None gave a settled structure with those electrons localised in the gap. A DX centre isn't ruled out.", "The remaining notes are on the crystal's structure and ground state.", "The crystal lies 57 meV per atom above another structure of this formula, a measured one (COD 2106117) in space group Cmcm."]}, "run_times": {"this_property": ["Our DFT code, r²SCAN single point (12 atoms, 72 k-points): 10 s on 4 vCPUs (AMD EPYC).", "Our DFT code, HSE06 single point with band energies (12 atoms, 72 k-points, bands at 2 k-points): 41 s on 16 vCPUs (AMD EPYC).", "Our DFT code, r²SCAN single point with band energies (12 atoms, 160 k-points, bands at 4 k-points): 9 s on 4 vCPUs (AMD EPYC).", "Our DFT code, r²SCAN DFPT Γ-point phonons, permittivity and Born charges with their ground state (12 atoms, 108 k-points, further k-points of its own for the field's response): 29 s on 16 vCPUs (AMD EPYC).", "pydefect, finite-size charge corrections, 16 runs: 1 to 3 s each on 4 vCPUs, summing to 31 s.", "Its runs, timed or not, include those on the perfect crystal, and the semilocal search for the defect's structures."]}}